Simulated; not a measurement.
{"formula": "Cu4NiS4", "space_group": "I-42m", "property": "electric field gradients and quadrupole couplings", "method": {"name": "r²SCAN", "program": "our DFT code", "known_error": "In our tests on 74 crystals, none a known magnet or with a U, 83 quadrupole couplings lay typically 10% from the measured ones, but small ones can be far off, and in four salts with nearly degenerate d orbitals Fe's Mössbauer splittings were mostly 1.6 to 3 times too large."}, "notes": ["The gradients are for atoms at rest. Vzz is the tensor's principal value of largest size. A coupling is the size of eQVzz/h, for the isotope's tabulated quadrupole moment Q (Stone, IAEA, INDC(NDS)-0833, 2021). A site's number counts its element's sites in the structure's order.", "The gradient at Ni is less sure than the known error says. In our repeats of gradients over 0.3 × 10²¹ V/m² that passed our other checks, our DFT code's and VASP's sizes differed by over a quarter at 17 of 48 sites of Ni and 12 of 44 of Ir, against 4% of all others.", "The gradients are those of the magnetic state, whose order, uneven filling of the orbitals or slight distortion can give a site a gradient or an asymmetry that the structure's symmetry forbids. Where it makes a site's atoms differ, the largest is given. An NQR line leaves out the hyperfine field of that order, which would split it.", "The remaining notes are on the crystal's structure and ground state.", "r²SCAN can give a metal moments that are too large, or that the real one lacks, and can choose the wrong order."], "caution": "Some of these results are doubtful; see the notes after them.", "structure": {"cell": {"a": 5.278, "c": 10.484}, "sites": [["Cu", "4c", 0, 0.5, 0], ["Cu", "4e", 0, 0, 0.2532], ["Ni", "2a", 0, 0, 0], ["S", "8i", 0.2471, 0.2471, 0.1253]], "relaxed_in": "r²SCAN", "starting_structure": "a calculated one from the Alexandria database"}, "values": {"sites": {"Cu1": {"Vzz_1e21_V_per_m2": -1.58, "asymmetry": 0.04, "Vzz_axis": "at right angles to c", "isotope": "63Cu", "quadrupole_coupling_size_MHz": 8.4, "highest_NQR_line_MHz": 4.2}, "Cu2": {"Vzz_1e21_V_per_m2": 0.84, "asymmetry": 0.83, "Vzz_axis": "at right angles to c", "isotope": "63Cu", "quadrupole_coupling_size_MHz": 4.45, "highest_NQR_line_MHz": 2.47}, "Ni": {"Vzz_1e21_V_per_m2": 0.28, "asymmetry": 0.0, "isotope": "61Ni", "quadrupole_coupling_size_MHz": 1.09, "highest_NQR_line_MHz": 0.543}, "S": {"Vzz_1e21_V_per_m2": 4.5, "asymmetry": 0.15, "isotope": "33S", "quadrupole_coupling_size_MHz": 7.55, "highest_NQR_line_MHz": 3.79}}}, "ground_state": {"method": "r²SCAN", "program": "our DFT code", "energy_above_hull_meV_per_atom": 35, "magnetic_order": "antiferromagnetic"}, "notes_on_the_results": {"notes": ["By Löwdin's projections, Cu1's d orbitals hold 9.67 electrons, and dxy + dx²−y² − (dxz + dyz)/2 − dz² is −0.03, with z along the axis of Vzz; Cu2's d orbitals hold 9.66 electrons, and dxy + dx²−y² − (dxz + dyz)/2 − dz² is −0.01, with z along the axis of Vzz. These counts move charge from anions to cations, so they compare only between sites with like neighbours, and to about 0.03 electron. A positive imbalance makes Vzz more positive, but uneven p orbitals, which aren't counted, often outweigh it.", "At Ni and S, a coarser mesh of k-points may change the gradient by up to a quarter, or by 0.04 × 10²¹ V/m² where it is small.", "Where the asymmetry is near 1, Vzz's sign and axis say little."]}, "run_times": {"this_property": ["Our DFT code, r²SCAN single point with electric field gradients, 2 runs (18 atoms, spin-polarised): 31 s (294 k-points) and 53 s (648 k-points) on 16 vCPUs (AMD EPYC).", "Our DFT code, r²SCAN single point (18 atoms, 300 k-points, spin-polarised): 39 s on 16 vCPUs (AMD EPYC).", "Together these used 33 vCPU-minutes."]}}